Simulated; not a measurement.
{"formula": "Ba3Au4Sn2", "space_group": "C2/m", "property": "orbital make-up of the electronic states", "method": {"name": "r²SCAN, with Löwdin's projections of the states", "program": "our DFT code", "known_error": "In our tests on 61 crystals, our DFT code and VASP agreed within 0.05 eV on a centre and 1 point on a share nine times in ten, but another choice of orbitals often changes a share by 10 to 60% of itself, and typically moves a centre by 0.1 eV, or by 0.3 for an early metal's d and 0.7 for a metal's p."}, "notes": ["Our DFT code projects the states on free atoms' orbitals, made orthogonal by Löwdin's method, and our own script averages over energy, so counts and shares are approximate.", "A shell's centre is the mean energy of the middle 80% of its filled states, over all its element's atoms, and its marks are the means around their 10% and 90% points. Its count includes its share of the bonds, so a formally empty shell has one too.", "Energies are from the Fermi level, and states are counted down to −12 eV, or −17 for Ba 5p, Sn 5s and Sn 5p. A shell may have gaps between its marks, so its centre is a mean and needn't be a level. Weight in a distant band can pull a mark far out, and the centre too.", "Densities of states are of both spins, and are converged to about 5%, except beside narrow peaks and in dips. Those at the Fermi level are averaged over about 0.1 eV, so beside a steep edge they take in its tail.", "The rest of the states lies in shells that aren't named, such as most elements' outer s, or in no orbital, as between the atoms. Most metals' empty p shells aren't projected on, so their neighbours' counts and shares take in part of that weight.", "The empty d shell of Ba is projected on for the shares, and not for the counts.", "The d shell of Ba is wide enough to take in part of the neighbours' states, so its weight at the Fermi level can be too high.", "These states are calculated without spin–orbit coupling, which would split Au 5d, Ba 5p and Sn 5p."], "caution": "The crystal's structure or ground state is in some doubt; see the notes after the results.", "values": {"filled_shells": {"Ba 5p": {"electrons_per_atom": 6.0, "centre_eV": -13.7, "lower_mark_eV": -13.9, "upper_mark_eV": -13.6}, "Au 5d": {"electrons_per_atom": 9.8, "centre_eV": -4.31, "lower_mark_eV": -5.3, "upper_mark_eV": -3.3}, "Sn 5s": {"electrons_per_atom": 1.7, "centre_eV": -7.01, "lower_mark_eV": -8.2, "upper_mark_eV": -2.3}, "Sn 5p": {"electrons_per_atom": 3.6, "centre_eV": -1.81, "lower_mark_eV": -5.3, "upper_mark_eV": -0.2}}, "states_at_the_fermi_level_per_eV_per_atom": 0.63, "mean_states_per_eV_per_atom_in_ranges_from_the_fermi_level": {"−1.5 to 0 eV": 0.53, "−0.3 to 0 eV": 0.76, "0 to 0.3 eV": 0.43, "0 to 1.5 eV": 0.52}, "shares_at_the_fermi_level_percent": {"Sn 5p": 51, "Ba 5d": 25, "Au 5d": 8, "Sn 5s": 1, "the rest": 15}, "states_at_the_fermi_level_per_eV_per_atom_of_its_element": {"Ba 5d": 0.48, "Au 5d": 0.11, "Sn 5s": 0.035, "Sn 5p": 1.46}}, "structure": {"cell": {"a": 12.547, "b": 4.769, "c": 9.484, "beta": 101.62}, "sites": [["Ba", "2a", 0, 0, 0], ["Ba", "4i", 0.3323, 0, 0.3265], ["Au", "4i", 0.0545, 0, 0.3878], ["Au", "4i", 0.28, 0, 0.9399], ["Sn", "4i", 0.3914, 0, 0.7165]], "relaxed_in": "r²SCAN", "starting_structure": "a calculated one from the Alexandria database"}, "ground_state": {"method": "r²SCAN", "program": "our DFT code", "energy_above_hull_meV_per_atom": 59, "magnetic_order": "ferromagnetic", "kind_of_order_is_decided_in_this_method": false}, "notes_on_the_results": {"notes": ["Within 1.5 eV of the Fermi level the density of states, per eV and atom and averaged over about 0.1 eV, is highest (0.93) at +1.40 eV. Within 1.5 eV of the Fermi level it is lowest (0.22) at −1.35 eV.", "The remaining notes are on the crystal's structure and ground state.", "DFT often gives a metal weak moments that the real one lacks, so this one's may not be real."]}, "run_times": {"this_property": ["Our DFT code, r²SCAN single point with density of states, 4 runs (9 atoms, 1,575-point k-mesh for the density of states, spin-polarised): from 2.3 min (256 k-points) to 4.5 min (864 k-points) on 16 vCPUs (AMD EPYC), summing to 14 min.", "Of these, the runs added for the analysis of the shells (methods run: r²SCAN) used 1.8 vCPU-hours.", "Of these, the runs added for the analysis of the Fermi level (methods run: r²SCAN) used 1.9 vCPU-hours.", "A calculation may also rest on runs that weren't added for it."]}}